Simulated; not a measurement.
{"formula": "EuMnOS", "space_group": "P6_3mc", "property": "relaxed structure and formation energy", "method": {"name": "r²SCAN", "program": "dft", "known_error": "On compounds other than oxides and halides in our tests, it missed measured formation enthalpies by 0.06 eV per atom and volumes by 1.6% on average. Its competing phases and elements may have used any of our builds. Put on one zero, their energies agreed within 0.13 meV per atom in nine of ten, but about one magnetic run in fifty ended in another state."}, "notes": ["A learned potential took the relaxation's first steps, and DFT finished it. No distortion of lower symmetry was looked for, except any that an order of spins or orbitals brings, so the crystal may be unstable against one.", "The hull is built from a list of measured and predicted phases of these elements, in the same method. Most of those were relaxed by a learned potential and then loosely by DFT, which in a few left the potential's cell as it was.", "In our tests the cohesive energies of 22 transition metals missed by 0.4 eV per atom on average, and a compound carries its elements' errors in proportion.", "Our list of phases has no other structure of this formula, so none was compared.", "r²SCAN can make the volume of a compound of divalent Eu 5% too small.", "Its gap is called direct or indirect in the zone of the magnetic cell, which is twice as large as the crystal's primitive cell and folds its bands. r²SCAN puts europium's filled 4f states too high, so the real gap may be much wider than r²SCAN's.", "r²SCAN can choose the wrong magnetic order, or give one to a crystal that really has none."], "caution": "Some of these results are doubtful; see the notes after them.", "structure": {"cell": {"a": 3.913, "c": 11.362}, "sites": [["Eu", "2b", "1/3", "2/3", 0], ["Mn", "2a", 0, 0, 0.2365], ["O", "2a", 0, 0, 0.0662], ["S", "2b", "1/3", "2/3", 0.3135]], "relaxed_in": "r²SCAN", "before_relaxation": {"source": "a calculated one from the Alexandria database", "space_group": "P6_3mc", "cell": {"a": 3.932, "c": 11.806}, "sites": [["Eu", "2b", "1/3", "2/3", 0], ["Mn", "2a", 0, 0, 0.2364], ["O", "2a", 0, 0, 0.0675], ["S", "2b", "1/3", "2/3", 0.3228]]}}, "values": {"formation_energy_eV_per_atom": -2.185, "energy_above_hull_meV_per_atom": 0, "cohesive_energy_eV_per_atom": 4.99, "band_gap_eV": 0.34, "gap_is_direct": false, "least_direct_gap_eV": 0.39, "density_g_per_cm3": 5.62, "volume_Å3_per_atom": 18.83, "magnetic_order": "antiferromagnetic", "kind_of_order_is_decided_in_this_method": false, "net_moment_μB_per_formula_unit": 0.0, "dimensions_of_bonding": 3, "is_polar": true, "nearest_neighbours_Å": {"Mn–O": 1.93, "Eu–O": 2.38, "Mn–S": 2.42}, "neighbours": {"Eu": "3 O at 2.38 Å and 3 S at 3.10 Å [EuO₃S₃ octahedron, angles 78 to 110°; 1 more S at 3.56 Å]", "Mn": "1 O at 1.93 Å and 3 S at 2.42 Å [MnOS₃ tetrahedron]", "O": "1 Mn at 1.93 Å and 3 Eu at 2.38 Å", "S": "3 Mn at 2.42 Å and 3 Eu at 3.10 Å"}, "shortest_distances_of_other_pairs_Å": {"Eu–Mn": 3.51, "Eu–Eu": 3.91, "Mn–Mn": 3.91}, "lowest_mixture_of_other_formulas": [{"formula": "EuS", "space_group": "Fm-3m", "share_of_atoms": 0.5, "formation_energy_eV_per_atom": -2.456, "structure_is_from": "the Materials Project"}, {"formula": "MnO", "space_group": "I-4m2", "share_of_atoms": 0.5, "formation_energy_eV_per_atom": -1.911, "structure_is_from": "our own calculations"}], "energy_above_that_mixture_meV_per_atom": -1}, "notes_on_the_results": {"notes": ["Through its 3 O and 3 S, Eu shares edges with 6 Eu and 3 Mn, and corners with 6 Mn. Through its 1 O and 3 S, Mn shares edges with 3 Eu, and corners with 6 Eu and 6 Mn (Mn–S–Mn 108°).", "The formation energy is relative to distorted bcc Eu (antiferromagnetic in r²SCAN), antiferromagnetic δ-Mn (lower in r²SCAN than its usual form), O₂ molecules and orthorhombic S₈.", "The MnO in the mixture lies 37 meV per atom below its usual form, which is in space group Fm-3m (COD 9006658).", "The relaxed crystal is itself among the listed phases, one from Alexandria.", "The magnetic order is undecided, since the states that were compared may fill their orbitals differently.", "In its magnetic order, a distortion shifts atoms by up to 0.03 Å, which is averaged out in the structure that is given."]}, "run_times": {"relaxation_and_ground_state": ["The learned potential PET-OMat, first guess at the structure, which DFT may not use (8 atoms): 8 s on 4 vCPUs (AMD EPYC).", "r²SCAN single point, 14 runs (8 atoms, spin-polarised): from 15 s (72 k-points) to 65 s (845 k-points) on 4 vCPUs (Intel Xeon), summing to 8.8 min.", "r²SCAN single point, 6 runs (16 atoms, 200 k-points, spin-polarised): from 16 s to 36 s (light settings) on 16 vCPUs, summing to 2.3 min.", "r²SCAN relaxation, 3 runs (spin-polarised): from 22 s (16 atoms, 60 k-points, 5 steps) to 29 s (8 atoms, 400 k-points, 5 steps) on 16 vCPUs (Intel Xeon), summing to 74 s.", "r²SCAN single point with band energies, 2 runs (16 atoms, 200 k-points, spin-polarised): 68 s (bands at 30 k-points) and 1.8 min (bands at 105 k-points) on 16 vCPUs (Intel Xeon).", "Together these used 2.3 vCPU-hours."]}}